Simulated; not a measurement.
{"formula": "InAs", "space_group": "P6_3mc", "property": "point defect", "of": {"defect": "Zr on In's site"}, "method": {"name": "r²SCAN+rVV10 supercell at one k-point, searched from several starting structures in PBEsol, corrected for its size, and set against HSE06's band edges", "program": "VASP 6.6.1, with our DFT code for the band edges and the permittivity, and pydefect 0.10.1 for the correction", "known_error": "Twenty donors' levels were 0.15 eV from measured ones on average, but the seven deeper than 0.1 eV were 0.4 off and the worst 1.4; formation energies were 0.5 eV off for Schottky and Frenkel pairs, nearly all in halides, and a like calculation of neutral oxygen vacancies was 0.8 eV off."}, "notes": ["Charges from +1 to −1 were calculated, in a supercell of 48 atoms whose images lie 11.1 Å apart. There, at one mean-value k-point, away from Γ, VASP relaxed nine defect structures with PBEsol, and then, with r²SCAN+rVV10, the best at each charge that the defect held. A relaxation stops, often at its first step in the second functional, once it is predicted to gain under 4 meV more in the first or 8 meV in the second, and that gain is counted. One that runs out of steps may have up to 50 meV left. The size correction (after Kumagai and Oba) uses a static permittivity of 13.1 to 14.5 by axis, from our DFT code's perturbation theory with r²SCAN. That functional gives this crystal a direct gap of only 0.21 eV, so the permittivity is a rough one, from a coarse k-mesh that avoids the points of high symmetry.", "Where Zr has a partly filled d or f shell, its levels are less sure, since r²SCAN misplaces such a shell."], "caution": "Some of these results are doubtful; see the notes after them.", "structure": {"cell": {"a": 4.291, "c": 7.054}, "sites": [["In", "2b", "1/3", "2/3", 0], ["As", "2b", "1/3", "2/3", 0.3743]], "relaxed_in": "r²SCAN+rVV10", "starting_structure": "a calculated one from the Open Quantum Materials Database"}, "values": {"host_band_gap_eV": 0.47, "stable_charges": [1, 0], "transition_levels": [{"charges": "+1/0", "above_valence_band_eV": 0.46, "below_conduction_band_eV": 0.0, "kind": "shallow donor"}], "formation_energy_with_fermi_level_at_valence_band_top_eV": {"+1": 1.18, "0": 1.64}, "formation_energy_with_fermi_level_in_mid_gap_eV": 1.41, "growth_for_these_energies": {"favours_the_defect": "most", "chemical_potentials_from_elements_at_0_K_eV": {"Zr": -2.43, "In": -0.43}, "in_equilibrium_with": ["solid ZrAs from the Materials Project"]}}, "ground_state": {"method": "r²SCAN+rVV10", "program": "our DFT code", "energy_above_hull_meV_per_atom": 7, "magnetic_order": "none"}, "notes_on_the_results": {"notes": ["Aligned by the mean electrostatic potential, HSE06's valence-band top lies 0.14 eV below r²SCAN+rVV10's, and its conduction-band bottom 0.15 eV above r²SCAN+rVV10's, whose gap is 0.18 eV with the supercell's settings. Unless it is said below, a deep level stays put while those edges move, so its depth changes by that edge's shift.", "The level (+1/0) is shallow: no deeper state of its electron was found by a search that began in PBEsol, and a hydrogen-like model with a calculated band mass of 0.049 free-electron masses binds it by under 0.01 eV.", "At a charge of +1, it has 4 As at 2.62 Å, where In had 4 As at 2.63 Å.", "With the Fermi level at the valence-band top, the formation energy is 3.77 eV at a charge of −1. By these runs that charge is never stable, and in a larger cell the defect may not keep it.", "With so narrow a gap in r²SCAN the bands are far from parabolic, so the band mass is rough, and so is a shallow level's depth. Only the nearest neighbours are listed, so longer bonds may be left out.", "The remaining notes are on the crystal's structure and ground state.", "The crystal lies 7 meV per atom above another structure of this formula, a measured one (COD 1537448) in space group F-43m.", "In r²SCAN+rVV10, a gap as narrow as this crystal's is often half the real one, or less."]}, "run_times": {"this_property": ["Our DFT code, r²SCAN single point, 2 runs (4 atoms): 6 s (108 k-points) and 10 s (486 k-points) on 4 vCPUs (Intel Xeon).", "Our DFT code, r²SCAN single point with band energies, 3 runs (4 atoms): from 6 s (245 k-points, bands at 3 k-points) to 14 s (245 k-points, bands at 112 k-points) on 4 vCPUs, summing to 28 s.", "Our DFT code, HSE06 single point (4 atoms, 196 k-points): 16 s on 16 vCPUs (AMD EPYC).", "Our DFT code, HSE06 single point with band energies (4 atoms, 196 k-points, bands at 3 k-points): 43 s on 16 vCPUs (AMD EPYC).", "Our DFT code, r²SCAN DFPT permittivity and Born charges with their ground state (4 atoms, 75 k-points): 95 s on 4 vCPUs (AMD EPYC).", "Our DFT code, r²SCAN DFPT Γ-point phonons with their ground state (4 atoms, 75 k-points): 3.8 min on 4 vCPUs (AMD EPYC).", "pydefect, finite-size charge corrections, 13 runs: 2 s each on 4 vCPUs (Intel Xeon), summing to 26 s.", "Its runs, timed or not, include those on the perfect crystal, and any on an element, but not those behind its hull of competing phases."]}}